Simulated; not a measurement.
{"formula": "HfAu8Zn2", "space_group": "C2/m", "property": "Bader charges", "method": {"name": "r²SCAN, with Bader's analysis of the density", "program": "our DFT code", "known_error": "In our tests on over 100 crystals, our DFT code's and VASP's mean charges of an element differed by 0.01 e in the median, and by about 0.3 e at most, in perchlorates, where our DFT code's match a calculation with all the electrons."}, "notes": ["Sites are numbered by element in the order of the structure's list, and are given only where an element's atoms differ by 0.05 e or more.", "A Bader charge is not an oxidation state: in a salt it's usually smaller, and in an alloy it also counts how the atoms share the space.", "Our own script averages the atoms' charges, and gives any maximum of the density on a bond between two like atoms of a non-metal or metalloid to those atoms.", "Electrons between the atoms, as in an electride, count as an atom's unless the density has a maximum there.", "The values leave out spin–orbit coupling."], "structure": {"cell": {"a": 14.609, "b": 4.034, "c": 6.679, "beta": 107.22}, "sites": [["Hf", "2a", 0, 0, 0], ["Au", "4i", 0.1072, 0, 0.4581], ["Au", "4i", 0.1788, 0, 0.9088], ["Au", "4i", 0.3574, 0, 0.8043], ["Au", "4i", 0.4587, 0, 0.2728], ["Zn", "4i", 0.2774, 0, 0.3443]], "relaxed_in": "r²SCAN", "starting_structure": "a calculated one from the Alexandria database"}, "values": {"mean_charges_e": {"Hf": 1.96, "Au": -0.41, "Zn": 0.66}, "charges_of_unlike_sites_e": {"Au1": -0.4, "Au2": -0.36, "Au3": -0.48, "Au4": -0.4}, "mean_basin_volumes_Å3": {"Hf": 12.5, "Au": 19.0, "Zn": 11.5}}, "ground_state": {"method": "r²SCAN", "program": "our DFT code", "energy_above_hull_meV_per_atom": 29, "magnetic_order": "none"}, "run_times": {"this_property": ["Our DFT code, r²SCAN single point with Bader charges (11 atoms, 512 k-points): 23 s on 16 vCPUs (AMD EPYC)."]}}